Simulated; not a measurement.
{"film": "amorphous In–Zn oxide (In:Zn = 2:1)", "defect": "one H in an oxygen vacancy", "method": "Plane-wave PAW DFT in VASP 6.6.1, with the potentials In_d, Ga_d_GW, Zn, O and H, at 450 eV, in a periodic amorphous cell of about 72 metal atoms, made self-consistent at the one k-point (¼, ¼, ¼). Each run begins with a rough one in PBEsol, which in a charged cell gives a BRMIX warning, as it starts from neutral atoms. Every run is a single point at a structure that r²SCAN relaxed in our DFT code, in a cell that a learned potential had quenched. A defect's structure is a minimum from a search about one site. It needn't be the lowest there, nor its charge the stable one. The cell has one defect for about 100 O, and a uniform background cancels any charge. Its O are matched to the perfect film's by the least movement, which also names any vacant site, and a distance from the defect is from the nearest of that site and its H. r²SCAN and LAK are meta-GGAs, and HSE06 is a screened hybrid. A shift is a core electron's binding energy, as XPS sees it, less its element's mean in the perfect cell. An initial-state shift has no hole, and is that of the depth of r²SCAN's 1s level, for the metals too. A shift with the hole comes from the cost in total energy of taking an electron from one atom's O 1s, In 3d, Ga 2p or Zn 2p shell and out of the cell, while the valence electrons relax, without spin, and the atoms and the other core electrons are held. That cost less the 1s level's depth is set against its mean over eight O, or two atoms of that metal, drawn at random from the perfect cell, and the difference is added to the initial-state shift. A defect's cell is aligned with the perfect one on the levels of the half of the atoms that lie furthest from the defect. The atoms described are any hydroxyl's O, the nearest metal to any H on metal and, where electrons are trapped, the nearby metal or pair of metals whose spheres gain most s electrons in r²SCAN. Beside an H, those must also match the metals that hold the electrons in our DFT code. If that leaves no O or no metal, the most changed one is added, which is that within 4 Å whose 1s level the defect moves most, up or down. In, Ga and Zn count as bonded to O within 2.65, 2.35 and 2.5 Å, and to H within 2.45, 2.2 and 2.25, and H to O within 1.3.", "film's_making": "The film is modelled by 8 cubic, periodic and stoichiometric cells of 168 atoms, with no surface and no hydrogen of their own. A learned potential cooled each from a melt, at 30 K/ps from 1,900 to 700 K, at no pressure. Most compositions were cooled more slowly, but those like this one then tend to crystallise. r²SCAN relaxed the cells to zero pressure, though a cube keeps a shear stress of about 1 GPa, and aged them: it put a vacancy (neutral, and +2) or a proton at each O, or a hydride beside each metal atom, relaxed, undid that and relaxed again, and kept any form that was over 0.04 eV lower with no O–O or metal–metal bond. A wider search can still find lower ones. A sputtered or ALD film isn't made so, and its structure may differ.", "known_errors": "An initial-state shift can have the wrong sign beside a defect: in our first 450 or so defects, r²SCAN's hole added 0.4 to 1.0 eV at a hydroxyl, and took 0.3 to 1.0 eV from a metal with trapped electrons, 0.2 ± 0.1 from a hydride's metal and 0.1 ± 0.2 from an O beside a vacancy. Beside a charged defect that was alone, with no free carriers, the shifts would be roughly 0.2 eV higher for each positive charge and lower for each negative one, which can be 100% of them, and that isn't added. The few drawn atoms leave the zero of the shifts with a hole unsure by about 0.04 eV, or 8% of a shift of 0.5 eV. In five defects' cells, a cutoff of 600 eV or four k-points moved r²SCAN's shifts by at most 0.01 eV, or 2% of their mean size. Between gases, such shifts were within about 5% of those of PySCF with all electrons, though each metal had only two or three gases. No larger cell was tried, and no second code has repeated a film.", "lab_check": "Against hydroxyls' measured O 1s shifts in eight crystalline hydroxides and oxyhydroxides, r²SCAN's were 14% (0.16 eV) off on average, mostly too small, which passes our bar of 25%. LAK's and HSE06's were 12% off. In amorphous InGaZnO₄, ZnGa₂O₄ and ZnAl₂O₄, seven separations of O 1s from a metal's line, less the same in that metal's own oxide, were 92% (0.23 eV) off in r²SCAN, which misses that bar, though the sources themselves scatter by 0.1 to 0.3 eV. The shifts of metal–metal bonds in GaSe and InSe had the right sign and were 33% too small, but are too few for a test. No shift at a vacancy or a hydride was checked.", "series": "XPS shifts: single H atoms in oxygen vacancies in amorphous In–Zn oxide (In:Zn = 2:1)", "cell": {"name": "cell 8, site 97", "atoms_with_no_defect": "In48 Zn24 O96", "side_Å": 13.08, "film's_density_g/cm³": 6.48}, "charge": "+1", "hydrogen_is": "H on metal", "metals_about_the_vacant_site_in_the_perfect_film": "In3", "atoms_within_4_Å_of_the_defect_or_described_below,_by_their_numbers_in_this_cell,_xyz_in_Å": "the vacant site: 0.16 -0.13 0.05; H 167: 0.00 0.00 0.00; In 32: 1.24 -0.73 -1.09; In 25: -0.35 1.23 1.37; O 110: -0.46 -0.57 2.71; O 92: 0.52 -2.88 -0.35; O 159: -2.31 1.58 0.68; O 145: 2.93 -1.17 0.05; O 120: 0.43 2.97 0.29; O 100: 1.76 0.98 -2.29; O 163: 0.34 -1.44 -2.78; O 98: 1.69 1.28 2.39; O 102: -2.45 -0.23 -1.94; In 29: -1.05 -3.02 1.22; O 164: -2.77 -1.89 0.68; Zn 49: 1.67 2.67 -1.38; Zn 65: -3.30 -0.05 1.27; In 36: 3.42 0.40 1.38; O 74: 3.00 2.09 0.17; Zn 70: -1.14 -0.47 -3.44; Zn 66: -2.84 -2.16 -1.24; In 17: -3.16 1.77 -1.27; O 133: 0.62 -3.32 2.38", "about_this_form": ["The film doesn't go back once this defect is undone, so its changes include a lasting rearrangement."], "atoms": [{"line": "O 1s of atom 100", "is": "the most changed O within 4 Å", "neighbours_(and_how_many_O_each_metal_has)": "Zn at 1.92 Å (5 O), Zn at 1.94 Å (4 O), In at 2.15 Å (4 O)", "from_the_defect_Å": 3.05, "in_the_perfect_film": "Zn at 1.95 Å (4 O), Zn at 2.02 Å (5 O), In at 2.18 Å (5 O), In at 2.44 Å (6 O)", "moved_from_there_Å": 0.43, "initial-state_shift_in_r²SCAN_eV": -0.44, "of_which_the_change_from_the_perfect_film_eV": -0.56, "shift_with_the_hole_eV": {"r²SCAN": -0.55, "LAK": -0.54, "HSE06": -0.61}}, {"line": "In 3d of atom 32", "is": "the nearest metal to an H on metal", "neighbours": "O at 2.04, 2.09, 2.15 and 2.38 Å; H at 1.80 Å; nearest metal In at 3.29 Å", "from_the_defect_Å": 1.68, "in_the_perfect_film": "O at 2.05, 2.05, 2.06, 2.18 and 2.34 Å; nearest metal Zn at 3.27 Å", "moved_from_there_Å": 0.38, "initial-state_shift_in_r²SCAN_eV": 0.06, "of_which_the_change_from_the_perfect_film_eV": 0.29, "shift_with_the_hole_eV": {"r²SCAN": -0.11, "LAK": -0.16, "HSE06": -0.12}}], "other_atoms_within_4_Å": {"columns": "the atom (and its neighbours), its distance from the defect in Å, its initial-state shift in r²SCAN, and the change in that from the perfect film, in eV", "rows": ["In 25 (5 O and 1 H, was 6 O) 1.87 0.04 0.11", "O 110 (In3, was In4) 2.76 -0.57 -0.35", "O 92 (In4) 2.80 -0.11 -0.05", "O 159 (In2Zn, was In3Zn) 2.88 -0.03 -0.23", "O 145 (In3) 2.96 0.34 0.23", "O 120 (In2Zn2) 3.02 -0.14 -0.31", "O 163 (In2Zn, was In2Zn2) 3.13 -0.29 -0.16", "O 98 (In4) 3.13 0.09 -0.11", "O 102 (In2Zn2) 3.13 0.20 -0.09", "In 29 (5 O) 3.34 -0.06 0.08", "O 164 (InZn3) 3.42 0.40 -0.04", "Zn 49 (5 O, was 4 O) 3.44 0.17 -0.46", "Zn 65 (4 O) 3.53 0.10 -0.21", "In 36 (5 O) 3.56 0.19 -0.01", "O 74 (In3Zn) 3.60 -0.25 -0.22", "Zn 70 (4 O) 3.65 -0.10 -0.07", "Zn 66 (4 O) 3.78 0.30 0.02", "In 17 (5 O) 3.83 0.22 -0.07", "O 133 (In3) 3.97 -0.34 -0.16"]}, "initial-state_shifts_in_r²SCAN_of_the_cell's_95_O": {"mean_change_from_the_perfect_film_of_the_12_within_4_Å_eV": -0.17, "greatest_eV": {"here": 0.78, "at_the_same_sites_in_the_perfect_film": 0.82}, "number_over_+0.8_eV": {"here": 0, "at_the_same_sites_in_the_perfect_film": 1}}, "rough_addition_to_the_shifts_beside_the_defect_if_it_were_alone,_with_no_background_or_free_carriers,_as_a_point_charge_in_the_film's_calculated_static_permittivity_eV": 0.18, "mean_seconds_for_one_hole_on_16_vCPUs,_with_the_last_two_starting_from_r²SCAN's_orbitals": {"the start in PBEsol": 225, "r²SCAN": 539, "LAK": 494, "HSE06": 2124}, "run_times": ["r²SCAN ground state, with core levels and field gradients, in VASP, 2 runs (168 atoms): 753 to 833 s each on 16 vCPUs (AMD EPYC).", "single points with a core hole in r²SCAN, then LAK, then HSE06, in VASP, 2 runs (168 atoms): 2,990 to 3,779 s each on 16 vCPUs (AMD EPYC).", "LAK ground state, with core levels and field gradients, in VASP (168 atoms): 621 s on 16 vCPUs (Intel Xeon).", "HSE06 ground state, with core levels and field gradients, in VASP (168 atoms): 1,878 s on 16 vCPUs (Intel Xeon)."]}